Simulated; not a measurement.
{"material": "amorphous As₁₉Ge₁₀Se₅₀Te₂₁", "family": "selector and phase-change alloys", "design": {"base": "Se", "second": "As", "second_percent": 19, "third": "Ge", "third_percent": 10, "fourth": "Te", "fourth_percent": 21}, "nominal_atomic_percent": {"As": 19.0, "Ge": 10.0, "Se": 50.0, "Te": 21.0}, "method": "A learned potential (a NEP) cooled 6 melts of about 100 atoms (starting temperature 1200 K) at 0.7 K/ps, under 0.3 GPa, and another, PET-MAD, annealed them. r²SCAN+rVV10 then relaxed each glass's atoms and volume at 0 K. The melts were cooled under a load, which was chosen to bring six trial glasses near their measured densities. So fast a quench leaves more disorder than a real glass has, and the composition may really crystallise or unmix. VASP then calculated the cells in r²SCAN+rVV10 at one k-point, without spin. A cell counts as relaxed if no force is over 0.15 eV/Å. A learned potential proposes how the ions follow a strain or a field, and directions in which it slides are pinned. That can leave one cell's modulus a fifth too high. The moduli are Voigt's averages, an upper bound. Neighbours are counted within 0.4 Å of the sum of their covalent radii but not across four-membered rings, and their means are over the atoms. The mean bond length averages each kind of bond's median. The formation energy is from the elements' crystals and molecules, whose runs had their own cutoff and k-meshes, with no correction. The electrons' responses are plain r²SCAN's. The spectrum is of independent electrons on a finer mesh, with the empty bands raised by HSE06's shift. Tauc's line is fitted where α is 100,000 to 400,000 per cm. The index is at 1550 nm, from that spectrum alone. The index leaves out the defects' absorption, below the Tauc gap or under 0.25 eV in r²SCAN. A nearly gapless cell's index can be a fifth from the others'.", "check_against_measurements": {"summary": "Against measurements on chalcogenide films and glasses, this method's mean error, and its root-mean-square error in a change, were: density 3% low and 4% (32 cases, and 1 with no value); Young's modulus 14% low and 20% (32 cases); index 7% high and 11% (18 cases); dielectric constant κ 4% high and 24% (8 cases, and 2 with no value); Tauc gap 22% low and 29% (27 cases). Over amorphous materials of all sorts, they were 1% high and 2% for 50 bond lengths, and 1% high and 13% for 53 coordination numbers. Between like materials the Tauc gap did no better than predicting no change. There were too few cases to judge dielectric constant κ. No formation energy or thermal conductivity was compared.", "properties": {"density": {"bar": "met", "least_change_taken_as_resolved": "10%"}, "Young's modulus": {"bar": "missed, with an error in a change of 20%, against a bar of 13% and 44% for predicting no change", "least_change_taken_as_resolved": "22%"}, "refractive index": {"bar": "missed, with an error in a change of 11%, against a bar of 3.5% and 22% for predicting no change", "least_change_taken_as_resolved": "13%"}, "mean bond length": {"bar": "missed, with an error in a change of 2.7% among films, against a bar of 2% and 22% for predicting no change", "least_change_taken_as_resolved": "4%"}, "mean coordination number": {"bar": "missed, with an error in a change of 13% (15% among films), against a bar of 10% and 69% for predicting no change", "least_change_taken_as_resolved": "17%"}}, "failed": {"Tauc gap, between like materials": "an error in a change of 29%, against a bar of 9% and 24% for predicting no change"}}, "remarks": ["Tauc's line is fitted to the cells' mean r²SCAN spectrum of independent electrons, raised by that much, where α is 100,000 to 400,000 cm⁻¹."], "density_g_per_cm3": {"mean": 4.632, "standard_error": 0.034, "cells": 6}, "youngs_modulus_gpa": {"mean": 16.228, "standard_error": 0.537, "cells": 6}, "refractive_index": {"mean": 3.038, "standard_error": 0.032, "cells": 4}, "static_dielectric_constant": {"mean": 13.163, "standard_error": 0.506, "cells": 4}, "tauc_gap_ev": {"mean": 1.205, "standard_error": 0.028, "cells": 4}, "mean_coordination": {"mean": 2.42, "standard_error": 0.008, "cells": 6}, "mean_bond_length_angstrom": {"mean": 2.48, "standard_error": 0.002, "cells": 6}, "formation_energy_ev_per_atom": {"mean": -0.039, "standard_error": 0.002, "cells": 6}, "reuss_lower_bound_on_youngs_modulus_gpa": 14.523, "neighbours": {"As": {"As": {"number": 0.175, "median_distance_angstrom": 2.538}, "Ge": {"number": 0.026, "median_distance_angstrom": 2.542}, "Se": {"number": 2.404, "median_distance_angstrom": 2.43}, "Te": {"number": 0.421, "median_distance_angstrom": 2.661}}, "Ge": {"As": {"number": 0.05, "median_distance_angstrom": 2.542}, "Se": {"number": 3.667, "median_distance_angstrom": 2.384}, "Te": {"number": 0.283, "median_distance_angstrom": 2.596}}, "Se": {"As": {"number": 0.913, "median_distance_angstrom": 2.43}, "Ge": {"number": 0.733, "median_distance_angstrom": 2.384}, "Se": {"number": 0.073, "median_distance_angstrom": 2.362}, "Te": {"number": 0.287, "median_distance_angstrom": 2.565}}, "Te": {"As": {"number": 0.381, "median_distance_angstrom": 2.661}, "Ge": {"number": 0.135, "median_distance_angstrom": 2.596}, "Se": {"number": 0.683, "median_distance_angstrom": 2.565}, "Te": {"number": 0.905, "median_distance_angstrom": 2.782}}}, "spectrum": {"note": "Near and below the gap it includes the defect states that so fast a quench leaves.", "photon_energy_ev": [0.2, 0.7, 1.2, 1.7, 2.2, 2.7, 3.2, 3.7, 4.2], "epsilon_2": [0.0, 0.0, 0.361, 2.968, 5.617, 8.267, 9.35, 9.343, 9.07]}, "notes_on_the_results": {"remarks": ["HSE06's highest filled and lowest empty levels at Γ, which may be a defect's, lie 0.95, 1.29, 1.09, 1.31 eV apart in the cells. It puts the six levels on each side of the gap 0.46 eV further apart, on average, than r²SCAN does.", "The cells' own indices are 3.055, 2.974, 3.120, 3.000, and those cells' mean density is 4.606 g/cm³."]}, "run_times": ["melt and quench on a learned NEP in LAMMPS, and an anneal on PET-MAD-S 1.6, 6 runs (98 to 102 atoms): 708 to 998 s each on 4 vCPUs (AMD EPYC, Intel Xeon).", "r²SCAN+rVV10 relaxation in VASP, 6 runs (98 to 102 atoms): 731 to 2,361 s each on 16 vCPUs (AMD EPYC, Intel Xeon).", "r²SCAN response to a field in VASP, 4 runs (98 to 102 atoms): 1,142 to 2,662 s each on 16 vCPUs (AMD EPYC, Intel Xeon).", "r²SCAN+rVV10 force constants in VASP, 4 runs (98 to 102 atoms): 395 to 820 s each on 16 vCPUs (AMD EPYC, Intel Xeon).", "r²SCAN+rVV10 elastic constants in VASP, 6 runs (98 to 102 atoms): 688 to 2,914 s each on 16 vCPUs (AMD EPYC, Intel Xeon).", "HSE06 levels in VASP, 4 runs (98 to 102 atoms): 161 to 233 s each on 16 vCPUs (AMD EPYC, Intel Xeon).", "r²SCAN optical spectrum in VASP, 4 runs (98 to 102 atoms): 484 to 1,137 s each on 16 vCPUs (AMD EPYC, Intel Xeon)."]}